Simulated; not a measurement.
{"formula": "ScMnSi", "space_group": "P-62m", "property": "shifts of the vibrations at Γ with pressure", "method": {"name": "harmonic modes at Γ, from force constants by displacements in r²SCAN, in cells with 2% less and more volume, with the shape and atoms relaxed, in the same magnetic order", "program": "The DFT code, with our own scripts for the modes and their slopes", "known_error": "In our only test on a metal, Sb, the slope was nearly twice the measured one, while in 14 insulators without moments, half of 62 measured slopes, all under 10 cm⁻¹ per GPa, were met within 0.4."}, "notes": ["A Grüneisen parameter is −d ln ν/d ln V, and a slope is that times the frequency over the bulk modulus, both at zero pressure and 0 K.", "In our tests, two codes' Grüneisen parameters differed by up to 0.15 for lines above 170 cm⁻¹, and mostly by up to 0.4 for those from 90 to 150, and none under 90 was compared. For a line near 90 cm⁻¹ that pressure softens fast, they were −5.9 and −4.4.", "In our tests on 20 non-magnetic metals in r²SCAN, 1.5 times the k-points along each axis changed the highest line's Grüneisen parameter by 3% or less in 18, and by 10 and 14% in the other two.", "The magnetic order lowers the symmetry, and so splits some lines. Their means are given.", "The k-points can move a metal's low modes far: in our tests a denser mesh raised one by half in one metal, and made a large imaginary one real in another.", "The remaining notes are on the crystal's structure and ground state.", "A real form can lie above another if it is made at high pressure or temperature. DFT can also misrank two forms, as r²SCAN puts rutile above anatase, and hcp Co above bcc.", "r²SCAN can give a metal moments that are too large, or that the real one lacks, and can choose the wrong order.", "r²SCAN's large moments on Mn made several metals' volumes over 5% too large in our tests."], "caution": "Some of these results are doubtful; see the notes after them.", "values": {"highest_mode_slope_cm-1_per_GPa": 6.0, "highest_mode_gruneisen_parameter": 1.59, "least_gruneisen_parameter_of_modes_from_50_cm-1": 0.9, "modes": [{"frequency_cm-1": 166, "symmetry": "A2″", "allowed_in": "infrared", "gruneisen_parameter": 0.9, "slope_cm-1_per_GPa": 1.6, "kinetic_energy_and_motion": "Mn 42%, Sc 36%, Si 22%"}, {"frequency_cm-1": 174, "symmetry": "A2′", "allowed_in": "neither Raman nor infrared", "gruneisen_parameter": 1.41, "slope_cm-1_per_GPa": 2.5, "kinetic_energy_and_motion": "Mn 95%"}, {"frequency_cm-1": 182, "symmetry": "E′", "allowed_in": "Raman and infrared", "gruneisen_parameter": 1.27, "slope_cm-1_per_GPa": 2.4, "kinetic_energy_and_motion": "Sc 45%, Mn 31%, Si 24%"}, {"frequency_cm-1": 183, "symmetry": "A1′", "allowed_in": "Raman", "gruneisen_parameter": 1.26, "slope_cm-1_per_GPa": 2.4, "kinetic_energy_and_motion": "Sc 89%"}, {"frequency_cm-1": 187, "symmetry": "E′", "allowed_in": "Raman and infrared", "gruneisen_parameter": 1.19, "slope_cm-1_per_GPa": 2.3, "kinetic_energy_and_motion": "Mn 54%, Sc 29%, Si 17%"}, {"frequency_cm-1": 187, "symmetry": "E″", "allowed_in": "Raman", "gruneisen_parameter": 1.62, "slope_cm-1_per_GPa": 3.1, "kinetic_energy_and_motion": "Mn 97%"}, {"frequency_cm-1": 214, "symmetry": "E′", "allowed_in": "Raman and infrared", "gruneisen_parameter": 1.31, "slope_cm-1_per_GPa": 2.9, "kinetic_energy_and_motion": "Sc 50%, Mn 48%"}, {"frequency_cm-1": 224, "symmetry": "E″", "allowed_in": "Raman", "gruneisen_parameter": 1.57, "slope_cm-1_per_GPa": 3.6, "kinetic_energy_and_motion": "Sc 97%"}, {"frequency_cm-1": 241, "symmetry": "A1′", "allowed_in": "Raman", "gruneisen_parameter": 1.6, "slope_cm-1_per_GPa": 4.0, "kinetic_energy_and_motion": "Mn 89%"}, {"frequency_cm-1": 259, "symmetry": "A2′", "allowed_in": "neither Raman nor infrared", "gruneisen_parameter": 1.54, "slope_cm-1_per_GPa": 4.1, "kinetic_energy_and_motion": "Sc 95%"}, {"frequency_cm-1": 291, "symmetry": "E′", "allowed_in": "Raman and infrared", "gruneisen_parameter": 1.41, "slope_cm-1_per_GPa": 4.2, "kinetic_energy_and_motion": "Si 74%, Sc 24%; stretches Mn–Si"}, {"frequency_cm-1": 294, "symmetry": "A1″", "allowed_in": "neither Raman nor infrared", "gruneisen_parameter": 1.45, "slope_cm-1_per_GPa": 4.4, "kinetic_energy_and_motion": "Si 100%"}, {"frequency_cm-1": 316, "symmetry": "E′", "allowed_in": "Raman and infrared", "gruneisen_parameter": 1.62, "slope_cm-1_per_GPa": 5.3, "kinetic_energy_and_motion": "Si 76%; stretches Mn–Si"}, {"frequency_cm-1": 322, "symmetry": "E′", "allowed_in": "Raman and infrared", "gruneisen_parameter": 1.47, "slope_cm-1_per_GPa": 4.9, "kinetic_energy_and_motion": "Si 85%; stretches Mn–Si"}, {"frequency_cm-1": 336, "symmetry": "A2″", "allowed_in": "infrared", "gruneisen_parameter": 1.57, "slope_cm-1_per_GPa": 5.4, "kinetic_energy_and_motion": "Si 71%, Sc 29%"}, {"frequency_cm-1": 366, "symmetry": "A2″", "allowed_in": "infrared", "gruneisen_parameter": 1.59, "slope_cm-1_per_GPa": 6.0, "kinetic_energy_and_motion": "Si 85%, Mn 15%; stretches Mn–Si"}], "bulk_modulus_GPa": 97, "percent_change_of_axes_for_1_percent_of_volume": {"a": 0.37, "c": 0.27}}, "structure": {"cell": {"a": 6.592, "c": 3.935}, "sites": [["Sc", "3f", 0.4218, 0, 0], ["Mn", "3g", 0.7607, 0, 0.5], ["Si", "1a", 0, 0, 0], ["Si", "2d", "1/3", "2/3", 0.5]], "relaxed_in": "r²SCAN", "starting_structure": "a calculated one from the Materials Project"}, "ground_state": {"method": "r²SCAN", "program": "dft", "energy_above_hull_meV_per_atom": 8, "magnetic_order": "antiferromagnetic"}, "notes_on_the_results": {"notes": ["If it's really a metal, free electrons largely hide the infrared lines.", "A separate calculation of its harmonic spectrum, by frozen waves, found no imaginary mode at its own wavevectors.", "The remaining notes are on the crystal's structure and ground state.", "The crystal lies 8 meV per atom above another structure of this formula, one built by analogy with a form of ScFeSi, in space group Pnma.", "A non-collinear magnetic order, of which none was calculated, is likely to be lower.", "In its magnetic order, a distortion strains the crystal by up to 0.3% and shifts atoms by up to 0.02 Å, which is averaged out in the structure that is given."]}, "run_times": {"this_property": ["r²SCAN relaxation in a fixed cell, 7 runs (18 atoms, 324 k-points, spin-polarised): from 76 s (3 steps) to 2.1 min (5 steps) on 16 vCPUs (AMD EPYC), summing to 12 min.", "r²SCAN finite-difference Γ-point phonons with their ground state, 3 runs (18 atoms, 324 k-points, spin-polarised): 1.7 to 1.9 h each on 16 vCPUs (AMD EPYC), summing to 5.5 h.", "Together these used 91 vCPU-hours."]}}